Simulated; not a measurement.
{"formula": "Cs3Nb2AsSe11", "space_group": "Cc", "property": "the gap in a hybrid made for molecules, with unscreened exchange at long range", "method": {"name": "a long-range corrected hybrid, starting from the crystal as relaxed in r²SCAN+rVV10", "program": "dft", "settings": {"hybrid": "LC-wPBE"}, "run_in": "LC-ωPBE", "as_run": ["The DFT code calculated the crystal as relaxed in r²SCAN+rVV10, with no atom moved, in LC-ωPBE, which has no exact exchange at short range and 100% at long range, on PBE."], "in_general": "CAM-B3LYP (Yanai et al., 2004) and LC-ωPBE (Vydrov and Scuseria, 2006) lack a crystal's screening. Spin–orbit coupling and zero-point motion are left out. Allowing for those, in our tests CAM-B3LYP's gaps were 1 to 3 eV too wide in semiconductors and main-group oxides, and LC-ωPBE's 4 to 5, reaching 5 and 7 with partly filled d shells. CAM-B3LYP was within about 1 eV in alkali halides and alkaline-earth fluorides. The DFT code gives the levels and the moments. Our own scripts find the band edges, taking levels between the k-mesh's points from a like hybrid of shorter range."}, "notes": ["The DFT code calculated the crystal as relaxed in r²SCAN+rVV10, with no atom moved, in LC-ωPBE, which has no exact exchange at short range and 100% at long range, on PBE."], "values": {"band_gap_by_LC-ωPBE_in_eV": 6.52}, "structure": {"cell": {"a": 15.275, "b": 13.748, "c": 10.223, "beta": 98.51}, "sites": [["Cs", "4a", 0, 0.0682, 0], ["Cs", "4a", 0.1064, 0.4217, 0.7595], ["Cs", "4a", 0.2501, 0.0761, 0.6695], ["Nb", "4a", 0.1967, 0.2325, 0.2742], ["Nb", "4a", 0.3784, 0.2998, 0.0877], ["As", "4a", 0.4628, 0.1658, 0.8279], ["Se", "4a", 0.0268, 0.1659, 0.6712], ["Se", "4a", 0.0874, 0.31, 0.0856], ["Se", "4a", 0.1132, 0.3379, 0.4324], ["Se", "4a", 0.1305, 0.0868, 0.3299], ["Se", "4a", 0.2024, 0.2122, 0.0195], ["Se", "4a", 0.2929, 0.4608, 0.029], ["Se", "4a", 0.3005, 0.4055, 0.2478], ["Se", "4a", 0.3229, 0.2586, 0.4736], ["Se", "4a", 0.3638, 0.1716, 0.2918], ["Se", "4a", 0.3907, 0.1115, 0.013], ["Se", "4a", 0.3954, 0.3221, 0.8352]], "relaxed_in": "r²SCAN+rVV10", "starting_structure": "a measured one from the Crystallography Open Database"}, "notes_on_the_results": {"notes": ["Band gap (LC-ωPBE): 6.52 eV, indirect, from Γ to a point near k = (0.89, 0, −0.56). The least direct gap is 6.63 eV, at Γ. r²SCAN+rVV10's own gap is 1.41 eV, and its least direct gap is 1.52 eV. Here k is in the reciprocal axes of the conventional cell."]}, "run_times": {"this_calculation": ["LC-ωPBE single point (34 atoms, 9 k-points): 12 min on 32 vCPUs (Intel Xeon).", "The DFT code, double-range-separated hybrid single point with band energies (34 atoms, 9 k-points, bands at 7 k-points): 10 min on 32 vCPUs (AMD EPYC).", "Together these used 12 vCPU-hours."]}}